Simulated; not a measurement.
{"material": "amorphous Ge₄₄S₅₆", "nominal_atomic_percent": {"Ge": 44.0, "S": 56.0}, "how_its_cells_were_made": "A learned potential (a NEP) cooled 6 melts of about 100 atoms (starting temperature 1200 K) at 0.7 K/ps, under 0.3 GPa, and another, PET-MAD, annealed them. VASP, in r²SCAN+rVV10 without spin, then relaxed each glass's atoms and volume at 0 K. The melts were cooled under a load, which was chosen to bring six trial glasses near their measured densities. So fast a quench leaves more disorder than a real glass has, and the composition may really crystallise or unmix.", "cell": "Number 1 of 6. One cell's values scatter about the glass's.", "atoms_in_the_cell": {"Ge": 44, "S": 56}, "structure": {"method": "A learned potential's quench, last relaxed in r²SCAN+rVV10 by our DFT code.", "cubic_cell_side_angstrom": 13.472, "positions_angstrom": {"Ge": [[7.03, 10.08, 12.22], [12.09, 9.55, 0.57], [12.89, 11.48, 8.98], [1.4, 9.25, 7.83], [0.12, 10.3, 4.13], [12.42, 13.29, 5.92], [7.35, 3.51, 7.46], [6.67, 4.24, 3.29], [0.64, 0.61, 1.07], [12.17, 7.03, 13.31], [8.38, 10.46, 5.96], [7.35, 1.61, 4.47], [11.17, 3.04, 4.25], [9.97, 2.39, 1.39], [7.05, 6.74, 2.7], [8.69, 8.5, 13.27], [3.64, 8.09, 2.18], [1.86, 5.94, 6.63], [11.85, 9.06, 10.52], [3.74, 3.6, 8.39], [5.02, 11.8, 5.27], [1.97, 6.39, 10.73], [9.6, 11.5, 12.09], [5.06, 0.61, 8.15], [8.07, 13.06, 8.63], [8.64, 6.57, 8.7], [5.47, 7.35, 8.83], [1.52, 3.53, 12.63], [1.92, 12.0, 6.7], [3.2, 8.94, 6.07], [3.73, 2.15, 1.36], [2.53, 9.65, 3.81], [5.73, 12.99, 13.1], [8.94, 1.0, 12.01], [4.62, 11.2, 9.72], [7.34, 4.92, 12.89], [13.39, 11.27, 1.86], [3.59, 5.75, 1.3], [4.97, 8.44, 12.61], [9.88, 3.42, 9.77], [10.07, 8.76, 3.43], [9.35, 10.06, 9.28], [11.98, 6.91, 5.46], [12.23, 3.84, 7.25]], "S": [[5.09, 10.0, 6.64], [7.31, 7.09, 10.37], [5.22, 0.55, 1.6], [3.03, 8.96, 0.2], [9.87, 13.18, 10.41], [12.33, 13.31, 2.14], [1.52, 12.13, 0.48], [4.11, 12.22, 11.82], [1.88, 1.82, 2.5], [0.67, 6.24, 4.82], [7.02, 11.02, 9.21], [4.41, 5.22, 9.67], [7.66, 3.24, 9.63], [6.72, 0.99, 11.68], [0.46, 13.42, 7.84], [0.91, 4.26, 10.65], [10.28, 7.67, 11.88], [11.9, 10.86, 12.13], [0.95, 6.96, 8.45], [7.46, 5.67, 6.99], [0.87, 12.52, 4.68], [9.64, 13.29, 0.22], [9.75, 11.68, 7.57], [9.45, 8.35, 7.68], [11.78, 7.43, 3.15], [2.03, 3.78, 6.99], [12.89, 9.98, 7.12], [9.84, 9.82, 1.38], [4.98, 5.93, 12.99], [13.45, 1.94, 12.88], [10.53, 5.5, 9.26], [4.2, 8.73, 10.38], [11.15, 2.14, 8.55], [9.63, 1.44, 3.59], [8.42, 7.57, 4.3], [8.52, 6.49, 0.9], [3.58, 2.64, 12.69], [5.31, 2.83, 6.85], [8.58, 2.07, 6.39], [12.88, 2.21, 5.43], [1.5, 5.25, 0.66], [1.45, 10.42, 9.72], [9.94, 3.04, 12.0], [4.28, 4.04, 2.69], [10.36, 10.53, 4.66], [5.85, 8.6, 2.37], [7.47, 3.45, 1.3], [11.7, 3.72, 2.24], [10.58, 4.7, 5.59], [3.87, 6.76, 6.14], [3.78, 0.03, 6.16], [7.11, 12.54, 5.11], [0.09, 7.86, 11.63], [3.95, 11.38, 3.38], [6.77, 11.35, 0.67], [3.44, 1.69, 9.42]]}}, "density": {"method": "The volume that VASP's r²SCAN+rVV10 gave after the learned potential's quench.", "known_error": "It was about 4% under the measured density in 32 chalcogenide glasses and films.", "g_per_cm3": 3.39}, "thermal_conductivity": {"method": "Calculated by the harmonic theory of Allen and Feldman, in r²SCAN+rVV10 without spin, by our plane-wave PAW DFT code. That relaxed the cell's atoms again at its volume, to 0.003 eV/Å, and found its force constants by perturbation theory, at 300 eV and Γ. They were interpolated to 4×4×4 wavevectors, with the long-ranged forces of the Born charges. A mode's diffusivity sums its couplings to the others by the heat flux, and we gave that sum's delta function a Gaussian's standard deviation of 0.56 meV, which is four spacings of the lower half of the modes. The modes have Bose–Einstein statistics, and the structure is frozen at every temperature. Anharmonicity, the long free paths of sound waves, any electrons' heat and a film's interfaces are left out.", "known_error": "It usually reads low, and it failed its check on changes. For about 35 chalcogenide glasses and films at room temperature, it gave a median of about 0.75 of the measured value, and 0.6 to 1.15 for eight in ten. Most bulk selenides read about 0.7, as did Ge₂Sb₂Te₅, the best-measured film, while one laboratory's films and two Te-rich glasses mostly read high. It followed the changes among bulk Ge–Ga–Se glasses, but among like tellurides it did worse than assuming none. Other temperatures are unchecked, and many such glasses soften or crystallise below 600 K.", "at_300_k_w_per_m_k": 0.247, "along_x_y_and_z_at_300_k_w_per_m_k": [0.232, 0.272, 0.237], "by_temperature_w_per_m_k": {"100 K": 0.2, "150 K": 0.224, "200 K": 0.236, "250 K": 0.243, "300 K": 0.247, "400 K": 0.251, "500 K": 0.254, "600 K": 0.255}}, "dielectric_response": {"method": "Perturbation theory in r²SCAN+rVV10 by our DFT code, on one shifted k-point, with the ions' part from the harmonic modes at Γ. One soft mode can dominate that part in a cell.", "known_error": "These weren't checked against measurements, and defect levels in a quenched cell's gap can inflate them. In 99 chalcogenide cells the electronic constant was a median 6% above that of a method in VASP, and the static one 9%.", "electronic_dielectric_constant": 7.7, "static_dielectric_constant": 15.3, "mean_born_charges_e": {"Ge": 2.38, "S": -1.87}}, "run_times": ["r²SCAN+rVV10 relaxation, perturbation theory with a field and Allen–Feldman sums in our DFT code (100 atoms): 530 s on 16 vCPUs (AMD EPYC)."]}